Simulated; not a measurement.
{"film": "amorphous Ga–Zn oxide (Ga:Zn = 1:2)", "defect": "an added O₂ molecule", "series": "O₂ molecules in amorphous Ga–Zn oxide (Ga:Zn = 1:2), from site to site", "method": "Plane-wave PAW DFT in our DFT code, at the one k-point (¼, ¼, ¼) and at the film's own fixed lattice. r²SCAN found the structures, with the middle of a smooth cutoff at 330 eV in the searches and then at 540 eV. HSE06, DD-PBE0 and HISS are single points at those structures, at 510 eV. DD-PBE0 has 1/ε∞ = 0.302 of exact exchange, by the film's calculated ε∞, and HISS is a double range-separated hybrid. An even number of electrons was relaxed without spin, and then tested for a lower magnetic state in r²SCAN, but not in the hybrids. \"HSE06, relaxed\" is no single point, but has each structure converged again in HSE06. At each charge DFT relaxed starting structures about the site. Where a first round of those gave a form of the wanted sort, with an even number of electrons, a learned potential proposed more. The lowest form of that sort was taken, which needn't be the lowest in the cell. Where hops were searched, it then settled, step by step, into any lower minimum that it reaches with its charge kept, either over less than 0.2 eV or, if that minimum is no hop away, by a way no higher than its lowest hop. The film wasn't annealed about it. The two added O stay bonded: as a molecule at 0, a superoxide at −1 and a peroxide at −2. Unlike other even forms, the molecule was relaxed with spin, as a triplet, and has to keep at least 1.4 of its spin of 2 on its own atoms. Two separate added O may lie lower, and so may the charge −4, as two oxide ions. The first starts lay within about 3.5 Å of the chosen O, and were followed wherever they relaxed to. No dispersion correction was added, which would lower a molecule's energy in the film. Its turning and rattling are treated as harmonic vibrations, which is crude in a wide void. A formation energy has the Fermi level at the same method's conduction edge, counts O from ½O₂ at rest, and has Kumagai and Oba's correction for a charge's images. A level (q/q′) is the Fermi level at which those charges' lowest forms tie. Unless they say otherwise, levels are counted from the same method's conduction edge in the perfect cell, with its atoms at rest, so a positive one is in the band. The valence edge is that cell's highest filled level, and a level under it means that the holes would rather be in the band. Two charges' forms may lie at different places, and what is calculated from both then includes the energy of that move. The edges are from a 2×2×2 mesh through Γ. Electrons that spread over more than a quarter of the atoms are the band's, and give no value. Atoms' charges and spins, lengths and harmonic wavenumbers are r²SCAN's, the last with all but the defect's own atoms held. A free energy adds the ideal gases, those atoms' modes and an O₂'s spin states, less the chosen O's three modes for each O of the film that those atoms include or replace, and no other change in the film's vibrations or edges. To see whether the glass itself had relaxed, each of r²SCAN's forms was undone and relaxed, which can miss a gain. A form one hop away wasn't, and may include one. It's the end of a hop that was recorded, and others may end lower. In, Ga and Zn count as bonded to O, F or N within 2.65, 2.35 and 2.5 Å, and to Cl within 0.35 more. Two anions are bonded within 2.1 Å, or 2.3 with Cl. A metal's count of O leaves out an added O₂. Its bond to O is broken or made if it passes that length by 0.15 Å on both sides. Coordinates are in Å from the middle of the defect's anions, or from the O that has most of a lone hole, as are a form's distances to the chosen site and to other forms. The film's change leaves out any atom that is added or taken out, with its bonds.", "film's_making": "The film is modelled by 7 cubic, periodic and stoichiometric cells of 156 atoms, with no surface and no hydrogen of their own. A learned potential cooled each from a melt, at 30 K/ps from 1,900 to 700 K, at no pressure. Most compositions were cooled more slowly, but those like this one then tend to crystallise. 1 more of this film's cells was dropped for beginning to crystallise. r²SCAN relaxed the cells to zero pressure, though a cube keeps a shear stress of about 1 GPa, and aged them: it put a vacancy (neutral, and +2) or a proton at each O, or a hydride beside each metal atom, relaxed, undid that and relaxed again, and kept any form that was over 0.04 eV lower with no O–O or metal–metal bond. A wider search can still find lower ones. A sputtered or ALD film isn't made so, and its structure may differ.", "known_errors": "At 30 sites of ten such defects in three compositions, r²SCAN's search was repeated with up to twice the starts and other random shakes. Of their 55 forms, 51 kept their energy within 0.05 eV. The other four differed by 0.3 to 0.5 eV (20 to 35% of r²SCAN's mean gap), two each way, so a search can miss a lower form. In cells four times as large, relaxed again in r²SCAN at the lower cutoff and with no new search, 55 formation energies moved by 0.13 eV, and 39 levels by 0.12 (root mean squares; both about 9% of that gap). Those of charged added O, of two holes and of two trapped electrons moved by up to 0.5. At the same structures, 16 r²SCAN levels differed in VASP by 0.04 eV, and 47 formation energies by 0.08 (root mean squares; 3 and 6% of that gap). From each method's conduction edge, 27 two-electron levels of added O, and of N, F or Cl in an O's place, lay on average 0.60 eV higher in r²SCAN than in the RPA with G₀W₀'s edge, and 0.42 higher in HSE06 (20 and 14% of G₀W₀'s gap). DD-PBE0's and HISS's differed from the RPA's by 2 and 4% of it (root mean squares).", "lab_check": "No energy or level of this defect in an amorphous film was compared with a measurement, so those and their trends with composition are unchecked. We found no sound measured energy of a peroxide of In, Ga or Zn. In crystals, the enthalpies of making Li₂O₂, SrO₂ and BaO₂ from their metals' oxides and O₂ were compared with measured ones, at 298 K and with r²SCAN's harmonic modes. HSE06's were too high by 0.29 eV for each added O (a root mean square; 49% of their size), which misses our bar of 0.2 eV, DD-PBE0's by 49%, HISS's by 41% and r²SCAN's by 27%. HSE06's changes between metals were off by 17% of the measured changes, within our bar of 50%. HSE06's gap of amorphous InGaZnO₄ is 21% under measured ones, and DD-PBE0's and HISS's are 8 to 9% over.", "cell": {"atoms": "Ga24 Zn48 O84", "side_Å": 12.45, "film's_density_g/cm³": 5.14}, "site": "cell 2, site 140, an O that was chosen beside its cell's widest void, though its defect then led to a lower form of the cell", "cell's_gap_eV": {"r²SCAN": 1.59, "HSE06": 2.79, "DD-PBE0": 4.01, "HISS": 3.74, "HSE06, relaxed": 2.82}, "calculated_static_permittivity_in_the_correction": 10.6, "charges": [{"charge": "0", "starting_structures": "28", "it_is": "a triplet O₂ molecule", "bonds": ["O–O at 1.208 Å"], "its_anions": [{"atom": "O", "its_metals_(and_how_many_O_each_has)": "none", "Bader_charge_e": -0.09, "spin": 0.88}, {"atom": "O", "its_metals_(and_how_many_O_each_has)": "none", "Bader_charge_e": -0.03, "spin": 0.94}], "from_the_chosen_site_Å": 2.36, "film's_change": {"furthest_move": "Zn by 0.82 Å", "move_over_0.5_Å": "1 Zn", "bonds_broken": "1 Zn–O", "bonds_made": "1 Zn–O"}, "its_own_atoms'_wavenumbers_cm⁻¹": [1554, 238, 200, 170, 156, 121], "formation_energy_eV": {"r²SCAN": 0.66, "HSE06": 1.12, "DD-PBE0": 1.09, "HISS": 1.02, "HSE06, relaxed": 1.11}, "to_add_for_a_free_energy_eV": {"against": "0.2 bar of O₂", "100 °C": 0.66, "250 °C": 0.9}}, {"charge": "−1", "starting_structures": "14", "it_is": "a superoxide ion", "bonds": ["O–O at 1.326 Å"], "its_anions": [{"atom": "O", "its_metals_(and_how_many_O_each_has)": "Zn at 2.05 Å (4 O), Zn at 2.14 Å (3 O)", "Bader_charge_e": -0.46, "spin": 0.37}, {"atom": "O", "its_metals_(and_how_many_O_each_has)": "Ga at 2.23 Å (4 O), Zn at 2.28 Å (4 O)", "Bader_charge_e": -0.39, "spin": 0.46}], "from_the_chosen_site_Å": 3.06, "film's_change": {"furthest_move": "Ga by 0.75 Å", "move_over_0.5_Å": "1 Ga, 1 Zn and 1 O", "bonds_broken": "1 Ga–O and 1 Zn–O", "bonds_made": "1 Ga–O and 1 Zn–O"}, "its_own_atoms'_wavenumbers_cm⁻¹": [1144, 477, 295, 256, 248, 199], "highest_filled_Kohn–Sham_level,_where_it's_over_the_valence_edge_and_lies_at_the_defect,_from_the_conduction_edge_eV": {"r²SCAN": -1.01, "HSE06": -2.35, "DD-PBE0": -3.61, "HISS": -3.38, "HSE06, relaxed": -2.17}, "formation_energy_eV": {"r²SCAN": 0.4, "HSE06": 0.65, "DD-PBE0": 0.11, "HISS": 0.1, "HSE06, relaxed": 0.61}, "of_which_the_images'_correction_in_r²SCAN_eV": 0.12, "to_add_for_a_free_energy_eV": {"against": "0.2 bar of O₂", "100 °C": 0.73}}, {"charge": "−2", "starting_structures": "40", "it_is": "a peroxide ion", "bonds": ["O–O at 1.468 Å"], "its_anions": [{"atom": "O", "its_metals_(and_how_many_O_each_has)": "Zn at 1.97 Å (4 O), Zn at 2.00 Å (3 O)", "Bader_charge_e": -0.72}, {"atom": "O", "its_metals_(and_how_many_O_each_has)": "Ga at 1.98 Å (4 O), Zn at 1.98 Å (4 O)", "Bader_charge_e": -0.7}], "from_the_chosen_site_Å": 2.96, "film's_change": {"furthest_move": "Zn by 0.99 Å", "move_over_0.5_Å": "1 Zn, 1 Ga and 3 O", "bonds_broken": "1 Ga–O and 1 Zn–O", "bonds_made": "1 Ga–O and 1 Zn–O"}, "its_own_atoms'_wavenumbers_cm⁻¹": [891, 545, 511, 371, 305, 243], "highest_filled_Kohn–Sham_level,_where_it's_over_the_valence_edge_and_lies_at_the_defect,_from_the_conduction_edge_eV": {"r²SCAN": -0.52, "HSE06": -1.74, "DD-PBE0": -2.97, "HISS": -2.72, "HSE06, relaxed": -1.65}, "formation_energy_eV": {"r²SCAN": -0.05, "HSE06": -0.1, "DD-PBE0": -1.15, "HISS": -1.1, "HSE06, relaxed": -0.14}, "of_which_the_images'_correction_in_r²SCAN_eV": 0.52, "to_add_for_a_free_energy_eV": {"against": "0.2 bar of O₂", "100 °C": 0.79}}], "between_the_charges'_forms_in_r²SCAN_Å": {"0 and −1": 4.9, "0 and −2": 4.7, "−1 and −2": 0.3}, "levels_from_the_conduction_edge_eV": {"(0/−2)": {"r²SCAN": -0.35, "HSE06": -0.61, "DD-PBE0": -1.12, "HISS": -1.06, "HSE06, relaxed": -0.63}, "(0/−1)": {"r²SCAN": -0.26, "HSE06": -0.48, "DD-PBE0": -0.97, "HISS": -0.91, "HSE06, relaxed": -0.5}, "(−1/−2)": {"r²SCAN": -0.45, "HSE06": -0.75, "DD-PBE0": -1.26, "HISS": -1.2, "HSE06, relaxed": -0.76}}, "correlation_energy_U,_the_second_electron's_level_less_the_first's_eV": {"r²SCAN": -0.2, "HSE06": -0.27, "DD-PBE0": -0.29, "HISS": -0.29, "HSE06, relaxed": -0.26}, "stablest_of_these_charges_at_the_conduction_edge,_before_any_hop": {"r²SCAN": "−2", "HSE06": "−2", "DD-PBE0": "−2", "HISS": "−2", "HSE06, relaxed": "−2"}, "those_methods_agree_on_it": true, "repeats": [{"method": "r²SCAN in VASP 6.6.1, with its usual PAW potentials (In_d, Ga_d, Zn and O), at 600 eV and at the same k-point and structures. Where a filled level lies within 0.5 eV of the conduction edge, the lower of a singlet and a triplet is taken. A charged cell's PBEsol start warns of BRMIX, as it begins from neutral atoms. The gases, the alignment, the gap and the edge are VASP's own, the last two from a run at Γ alone.", "cell's_gap_eV": 1.55, "formation_energy_by_charge_eV": {"−2": -0.19}}], "notes": ["Adding this defect and undoing it lowered the cell by 0.37 eV in r²SCAN, so the search began again from the lower cell, in which the chosen O may have moved, and all values are counted from that.", "At charge −1, the film doesn't go back once the defect is undone, but in r²SCAN stays 0.06 eV over where it began."], "note_on_the_runs": "A run of rough relaxations has up to four, with the time of all and the steps of the longest.", "run_times": ["rough r²SCAN relaxations of a search, in our DFT code, 14 runs (158 atoms): 333 to 2,330 s each on 8 vCPUs (AMD EPYC, Intel Xeon).", "rough r²SCAN relaxations of a search, in our DFT code, 45 runs (156 to 158 atoms): 60 to 1,498 s each on 4 vCPUs (AMD EPYC, Intel Xeon).", "relaxations with a learned potential, and not DFT, 4 runs (158 atoms): 5 s each on one shared H100.", "r²SCAN relaxation and single point, in our DFT code, 8 runs (156 to 158 atoms): 171 to 520 s each on 8 vCPUs (AMD EPYC, AMD EPYC 9755, Intel Xeon).", "r²SCAN relaxation and single point, in our DFT code (158 atoms): 330 s on 16 vCPUs (AMD EPYC).", "single points in HSE06, DD-PBE0, HISS, with the search for lower states, in our DFT code, 4 runs (156 to 158 atoms): 45 to 174 s each on one H100.", "HSE06 relaxation and single point, in our DFT code, 4 runs (156 to 158 atoms): 23 to 65 s each on one H100.", "r²SCAN force constants by finite differences, in our DFT code, 4 runs (156 to 158 atoms): 244 to 2,175 s each on 8 vCPUs (AMD EPYC, AMD EPYC 9755, Intel Xeon).", "the molecule O₂ in each method, in our DFT code (2 atoms): 43 s on one H200.", "single points in r²SCAN, HSE06, DD-PBE0, HISS, with the search for lower states, in our DFT code (156 atoms): 137 s on one H100.", "single points in HSE06, with the search for lower states, in our DFT code (156 atoms): 47 s on one H100."]}